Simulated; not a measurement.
{"formula": "Sc6PtGa5", "space_group": "Cmmm", "property": "relaxed structure and formation energy", "method": {"name": "r²SCAN", "program": "dft", "known_error": "On alloys and other crystals with few anions or none in our tests, it missed measured formation enthalpies by 0.05 eV per atom and volumes by 1.5% on average. Its competing phases and elements may have used any of our builds. Put on one zero, their energies agreed within 0.13 meV per atom in nine of ten, but about one magnetic run in fifty ended in another state."}, "notes": ["A learned potential took the relaxation's first steps, and DFT finished it. No distortion of lower symmetry was looked for, except any that an order of spins or orbitals brings, so the crystal may be unstable against one.", "The values with spin–orbit coupling rest on a further run, with no atom moved. All the others leave it out.", "The hull is built from a list of measured and predicted phases of these elements, in the same method. Most of those were relaxed by a learned potential and then loosely by DFT, which in a few left the potential's cell as it was.", "In our tests the cohesive energies of 22 transition metals missed by 0.4 eV per atom on average, and a compound carries its elements' errors in proportion.", "The states at the Fermi level are averaged over about 0.1 eV.", "A label such as Sc1 counts that element's sites, in the structure's order.", "The formation energy is relative to hcp Sc (ferromagnetic in r²SCAN, unlike the real metal; the moments lower that metal by about 40 meV per Sc atom), fcc Pt and α-Ga.", "Our list of phases has no other structure of this formula, so none was compared."], "structure": {"cell": {"a": 4.701, "b": 14.088, "c": 6.718}, "sites": [["Sc", "4k", 0, 0, 0.2491], ["Sc", "8n", 0, 0.3353, 0.2474], ["Pt", "2b", 0.5, 0, 0], ["Ga", "2c", 0.5, 0, 0.5], ["Ga", "4i", 0, 0.1661, 0], ["Ga", "4j", 0, 0.1694, 0.5]], "relaxed_in": "r²SCAN", "before_relaxation": {"source": "a calculated one from the Alexandria database", "space_group": "Cmmm", "cell": {"a": 4.729, "b": 14.191, "c": 6.72}, "sites": [["Sc", "4k", 0, 0, 0.2489], ["Sc", "8n", 0, 0.335, 0.2477], ["Pt", "2b", 0.5, 0, 0], ["Ga", "2c", 0.5, 0, 0.5], ["Ga", "4i", 0, 0.1661, 0], ["Ga", "4j", 0, 0.169, 0.5]]}}, "values": {"formation_energy_eV_per_atom": -0.739, "energy_above_hull_meV_per_atom": 62, "cohesive_energy_eV_per_atom": 4.41, "band_gap_eV": 0.0, "states_at_fermi_level_per_eV_per_atom": 0.48, "unenhanced_sommerfeld_coefficient_mJ_per_K2_per_mol_of_atoms": 1.13, "density_g_per_cm3": 6.07, "volume_Å3_per_atom": 18.54, "magnetic_order": "none", "formation_energy_with_spin_orbit_eV_per_atom": -0.736, "band_gap_with_spin_orbit_eV": 0.0, "states_at_fermi_level_with_spin_orbit_per_eV_per_atom": 0.48, "dimensions_of_bonding": 3, "is_polar": false, "nearest_neighbours_Å": {"Sc–Pt": 2.85, "Sc–Ga": 2.87}, "neighbours": {"Sc1": "6 Ga (2 at 2.88, 2 at 2.89 and 2 at 2.92 Å), 2 Pt at 2.89 Å and 6 Sc (4 at 3.30, 1 at 3.35 and 1 at 3.37 Å)", "Sc2": "1 Pt at 2.85 Å, 7 Ga at 2.87 to 2.91 Å and 6 Sc at 3.30 to 3.39 Å", "Pt": "8 Sc (4 at 2.85 and 4 at 2.89 Å) and 6 Ga (4 at 3.32 and 2 at 3.36 Å)", "Ga1": "8 Sc (4 at 2.87 and 4 at 2.89 Å), 4 Ga at 3.35 Å and 2 Pt at 3.36 Å", "Ga2": "8 Sc (6 at 2.88 and 2 at 2.91 Å), 2 Pt at 3.32 Å and 4 Ga (2 at 3.33 and 2 at 3.36 Å)", "Ga3": "8 Sc (2 at 2.89, 4 at 2.90 and 2 at 2.92 Å) and 6 Ga (2 at 3.27, 2 at 3.35 and 2 at 3.36 Å)"}, "lowest_mixture_of_other_formulas": [{"formula": "ScGa", "space_group": "Cmcm", "share_of_atoms": 0.667, "formation_energy_eV_per_atom": -0.683, "structure_is_from": "the Materials Project"}, {"formula": "Sc2PtGa", "space_group": "P2_1/m", "share_of_atoms": 0.333, "formation_energy_eV_per_atom": -1.037, "structure_is_by_analogy": true}], "energy_above_that_mixture_meV_per_atom": 62}, "notes_on_the_results": {"notes": ["The relaxed crystal is itself among the listed phases, one from Alexandria.", "No lower state came from starting with parallel spins."]}, "run_times": {"relaxation_and_ground_state": ["The learned potential PET-MAD, first guess at the structure, which DFT may not use (12 atoms): 18 s on 4 vCPUs (AMD EPYC).", "r²SCAN single point, 5 runs (12 atoms): from 13 s (144 k-points, light settings) to 32 s (384 k-points) on 4 vCPUs (AMD EPYC), summing to 1.9 min.", "r²SCAN relaxation (12 atoms, 200 k-points, 6 steps): 15 s on 16 vCPUs (AMD EPYC).", "r²SCAN single point with band energies (12 atoms, 192 k-points, bands at 190 k-points): 11 s on 16 vCPUs (AMD EPYC).", "r²SCAN single point with density of states (12 atoms, 72 k-points, 576-point k-mesh for the density of states): 10 s on 16 vCPUs (AMD EPYC).", "r²SCAN+SOC single point with density of states (12 atoms, 72 k-points, 576-point k-mesh for the density of states): 30 s on 16 vCPUs (AMD EPYC).", "Together these used 26 vCPU-minutes."]}}